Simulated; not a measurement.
{"formula": "AlV4S8", "space_group": "F-43m", "property": "relaxed structure and ground state", "method": {"name": "PBE+D3", "program": "dft", "in_general": "The crystal is relaxed with density functional theory in a plane-wave PAW code, using PBE+D3, with spin. That is PBE, a GGA functional, with the D3(BJ) correction for dispersion forces. DFT starts from a learned potential's guess (PET-MAD or PET-OMat) where that lies near the starting structure, and from the starting structure too where the guess goes far. A few collinear magnetic orders are tried wherever a moment survives, and the relaxation keeps the starting symmetry unless such an order lowers it. All this is at 0 K, for perfectly ordered crystals, without zero-point energy, spin–orbit coupling or a Hubbard U.", "caveats": ["The ground state's runs didn't search the filling of the open d or f shell, so a state of lower energy, perhaps with a gap, may have been missed."]}, "values": {"volume_Å3_per_atom": 16.61, "density_g_per_cm3": 3.75, "formation_energy_eV_per_atom": -1.039, "band_gap_eV": 0.0, "magnetic_order": "ferromagnetic", "net_spin_moment_μB_per_formula_unit": 0.99, "largest_atomic_spin_moment_μB": 0.58}, "structure": {"cell": {"a": 9.523}, "sites": [["Al", "4a", 0, 0, 0], ["V", "16e", 0.3958, 0.3958, 0.3958], ["S", "16e", 0.136, 0.136, 0.136], ["S", "16e", 0.631, 0.631, 0.631]], "relaxed_in": "PBE+D3", "starting_structure": "a calculated one from the Materials Project", "before_relaxation": {"space_group": "F-43m", "cell": {"a": 9.713}, "sites": [["Al", "4a", 0, 0, 0], ["V", "16e", 0.3944, 0.3944, 0.3944], ["S", "16e", 0.1354, 0.1354, 0.1354], ["S", "16e", 0.6293, 0.6293, 0.6293]]}}, "notes_on_the_results": {"notes": ["Relaxed AlV₄S₈: space group F-43m, 13 atoms in the primitive cell, 16.61 Å³ per atom, 3.75 g/cm³", "Neighbours: Al has 4 S at 2.24 Å [AlS₄ tetrahedron]. V has 6 S (3 at 2.27 and 3 at 2.51 Å) and 3 V at 2.81 Å [VS₆ octahedron, uneven bonds, angles 75 to 102°]. S1 has 1 Al at 2.24 Å and 3 V at 2.51 Å. S2 has 3 V at 2.27 Å.", "Formation energy: −1.039 eV per atom, from fcc Al (space group Fm-3m), bcc V (space group Im-3m) and orthorhombic S₈ (space group Fddd).", "Magnetism: ferromagnetic, with a net moment of 0.99 μB per formula unit (μ₀M = 0.054 T). The moments within atomic spheres, whose radii are about 0.4 of each atom's shortest bond and so grow with it, are V 0.58 and −0.15 μB.", "This is the lowest state found from six collinear starts. On the structure relaxed from parallel spins, rougher runs with fewer k-points give the states these energies in meV per magnetic atom, by the share of V–V pairs that are opposed: parallel (1.0 μB on V), 0; 2/3 at 2.87 Å, 2/3 at 3.89 Å and 2/3 at 5.88 Å, +21; 2/3 at 2.87 Å, 2/3 at 3.89 Å and 1/3 at 5.88 Å (0.5 μB on V), +22; none at 2.87 Å, 2/3 at 3.89 Å and 2/3 at 5.88 Å (1.0 μB on V), +24. With each relaxed and with the full k-points, the best other state (2/3 at 2.87 Å, none at 3.89 Å and 2/3 at 5.88 Å) lies 15.6 meV per magnetic atom higher. The list leaves out further states, from +25 up. The atoms that count as magnetic here are half of the V.", "This order strains the crystal by up to 0.6% and shifts atoms by up to 0.04 Å, which is averaged out in the structure above. Before that averaging, half of V has 6 S (3 at 2.27, 2 at 2.49 and 1 at 2.51 Å) and half has 6 S (3 at 2.27 and 3 at 2.52 Å).", "Band gap (PBE+D3): none, as the valence and conduction bands overlap, by at least 0.05 eV. The density of states at the Fermi level, averaged over about 0.1 eV, is 0.25 per eV per atom. Its spin polarisation is 74%, in favour of the majority spin. It is on the verge of being a half-metal, and isn't counted as one: the minority spin has a gap of 0.17 eV, with the Fermi level within 0.05 eV of its upper edge."]}, "run_times": {"this_calculation": ["PBE+D3 single point, 6 runs (13 atoms): from 8 s (4×4×4 k-mesh, spin-polarised) to 62 s (6×6×6 k-mesh, spin-polarised, light settings) on 4 vCPUs, summing to 2.3 min.", "PBE+D3 single point, 6 runs (spin-polarised): from 7 s (26 atoms, 108 k-points, light settings) to 61 s (26 atoms, 216 k-points) on 16 vCPUs, summing to 1.9 min.", "PBE+D3 relaxation, 6 runs (spin-polarised): from 16 s (13 atoms, 6×6×6 k-mesh, 6 steps) to 37 s (26 atoms, 96 k-points, 5 steps) on 16 vCPUs, summing to 2.5 min.", "PBE+D3 relaxation (13 atoms, 6×6×6 k-mesh, 5 steps): 14 s on 4 vCPUs (AMD EPYC).", "PBE+D3 single point with band energies, 6 runs (13 atoms, 432 k-points, spin-polarised): from 13 s (bands at 15 k-points) to 72 s (bands at 542 k-points) on 16 vCPUs, summing to 3.0 min.", "s-dftd3, D3 dispersion energies at several volumes (13 atoms): 1 s on 4 vCPUs (AMD EPYC).", "Together these used 2.1 vCPU-hours."]}}